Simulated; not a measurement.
{"formula": "Ce5Gd2O13", "space_group": "R3m", "property": "band gap", "method": {"name": "HSE06, without phonons or spin–orbit coupling", "program": "dft", "known_error": "In our three tests on gaps that end in an empty f level, HSE06 without spin–orbit coupling lay 0 to 1.1 eV above the measured optical gap."}, "notes": ["Whether the gap is direct is judged in the zone of the magnetic cell, which is twice as large as the crystal's primitive cell and folds its bands.", "HSE06 with spin–orbit coupling isn't set up here for magnets.", "The remaining notes are on the crystal's structure and ground state.", "r²SCAN can choose the wrong magnetic order, or give one to a crystal that really has none."], "caution": "The crystal's structure or ground state is in some doubt; see the notes after the results.", "values": {"band_gap_eV": 2.75, "gap_type": "indirect", "least_direct_gap_eV": 2.85, "band_gap_with_spin_orbit_eV": null}, "structure": {"cell": {"a": 3.825, "c": 66.673}, "sites": [["Ce", "3a", 0, 0, 0], ["Ce", "3a", 0, 0, 0.142], ["Ce", "3a", 0, 0, 0.286], ["Ce", "3a", 0, 0, 0.4281], ["Ce", "3a", 0, 0, 0.7141], ["Gd", "3a", 0, 0, 0.574], ["Gd", "3a", 0, 0, 0.8563], ["O", "3a", 0, 0, 0.0364], ["O", "3a", 0, 0, 0.1076], ["O", "3a", 0, 0, 0.1831], ["O", "3a", 0, 0, 0.2511], ["O", "3a", 0, 0, 0.3223], ["O", "3a", 0, 0, 0.3935], ["O", "3a", 0, 0, 0.4643], ["O", "3a", 0, 0, 0.6084], ["O", "3a", 0, 0, 0.6794], ["O", "3a", 0, 0, 0.7505], ["O", "3a", 0, 0, 0.8209], ["O", "3a", 0, 0, 0.8884], ["O", "3a", 0, 0, 0.9654]], "relaxed_in": "r²SCAN", "starting_structure": "a calculated one from the Materials Project"}, "ground_state": {"method": "r²SCAN", "program": "dft", "energy_above_hull_meV_per_atom": 38, "band_gap_eV": 1.54, "magnetic_order": "antiferromagnetic", "kind_of_order_is_decided_in_this_method": false}, "notes_on_the_results": {"notes": ["The remaining notes are on the crystal's structure and ground state.", "The magnetic order is undecided, since the lowest states are too close to rank with confidence."]}, "run_times": {"this_property": ["HSE06 single point with band energies (40 atoms, 36 k-points, bands at 5 k-points, spin-polarised): 33 min on 32 vCPUs (AMD EPYC)."]}}